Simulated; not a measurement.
{"formula": "SrSnO3", "space_group": "I4/mcm", "property": "core-level binding energy in X-ray photoemission", "of": {"line": "Sr 3d5/2"}, "method": {"name": "HSE06 without the valence electrons' spin–orbit coupling, with a core electron taken out of one atom in a supercell of 80 atoms, and the valence electrons relaxed (ΔSCF)", "program": "dft", "known_error": "In our tests without moments, this calculation in HSE06 put 15 measured lines of elements past Ti too low by 0.4 to 2.8 eV, so only differences between one element's crystals should be set against measurements."}, "notes": ["The hole leaves the supercell charged. The DFT code adds 0.52 eV for its periodic images, with the electrons' permittivity of 3.9 to 4.0 that it gives in r²SCAN.", "Counted from the valence band's top, an energy tells as much of that top as of the atom's charge, and a spectrum that is counted from the Fermi level would lie higher.", "The energies are the calculation's own, with no measured line to set their scale. In the supercell, the DFT code's search for a lower state of the electrons was off. Satellites, vibrations and surfaces are left out.", "The remaining notes are on the crystal's structure and ground state.", "A real form can lie above another if it is made at high pressure or temperature. DFT can also misrank two forms, as r²SCAN puts rutile above anatase, and hcp Co above bcc.", "The gap in r²SCAN is typically 20 to 30% too narrow, by our tests."], "values": {"binding_energy_from_the_valence_band_top_eV": 129.54, "counted_from": "the valence band's top"}, "structure": {"cell": {"a": 5.675, "c": 8.225}, "sites": [["Sr", "4b", 0, 0.5, 0.25], ["Sn", "4c", 0, 0, 0], ["O", "4a", 0, 0, 0.25], ["O", "8h", 0.1979, 0.6979, 0]], "relaxed_in": "r²SCAN", "starting_structure": "a calculated one from the Materials Project"}, "ground_state": {"method": "r²SCAN", "program": "dft", "energy_above_hull_meV_per_atom": 7, "magnetic_order": "none"}, "notes_on_the_results": {"notes": ["The same calculation in plain r²SCAN gives 131.65 eV. Part of that difference is the core's own, and alike in all of the element's crystals.", "The remaining notes are on the crystal's structure and ground state.", "The crystal lies 7 meV per atom above another structure of this formula, a measured one (COD 9014162) in space group Pnma."]}, "run_times": {"this_property": ["HSE06 single point (10 atoms, 32 k-points): 5 s on 16 vCPUs (AMD EPYC).", "r²SCAN DFPT permittivity and Born charges with their ground state (10 atoms, 5×5×5 k-mesh, 5×5×5 k-mesh for the density and further k-points of its own for the field's response): 6 s on 16 vCPUs (AMD EPYC).", "pydefect, image-charge correction: 1 s on 4 vCPUs (AMD EPYC).", "HSE06 ΔSCF core-level binding energy from a ground state and a spin-polarised core-hole run (80 atoms, 4 k-points): 10 min on 32 vCPUs (AMD EPYC).", "r²SCAN single point (10 atoms, 32 k-points): 3 s on 4 vCPUs (AMD EPYC).", "r²SCAN ΔSCF core-level binding energy from a ground state and a spin-polarised core-hole run (80 atoms, 4 k-points): 45 s on 16 vCPUs (Intel Xeon).", "Together these used 5.7 vCPU-hours."]}}